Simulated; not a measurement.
{"molecule": "SnH2(py)", "what": "The cross section and rate for the ionisation of dihydrido(pyridine)tin by electrons, with its polarisability, in the gas", "formula": "C5H7NSn", "ligands": {"py": "pyridine"}, "about": "Each species is calculated as one molecule in vacuum, in its lowest form found. Molecules are chosen to fill series, and some have never been made.", "series": ["The ions of MH2(py), in the gas", "The ions of SnH2L (L neutral), in the gas"], "method": {"structure": "The lowest form found of the neutral, a singlet, from starts that the learned potential OrbMol-v2 proposed. It was relaxed in ωB97X-D3(BJ), in PySCF.", "cross_section": "The binary-encounter-Bethe (BEB) model of Kim and Rudd (Phys. Rev. A 50, 3954), a formula with no fitted constant, on the binding and kinetic energies of Hartree–Fock orbitals from PySCF 2.15.1. Those are in def2-TZVP. The level with the largest share (94%) of the orbital that ωB97X-D3(BJ)'s ion lacks is moved to ωB97M-V's vertical ionisation energy, as is any that lies above that, and the others keep Hartree–Fock's energies, which are often too deep. The rates depend strongly on those levels, so they're rougher than the peak. It's the total over all the ions that a collision gives, but leaves out excitation followed by autoionisation. Orbitals of like energies are listed together. Atoms beyond Ne have that basis uncontracted, and SBKJC core potentials, after Huo and Kim (Chem. Phys. Lett. 319, 576). Ionisation from those cores is left out.", "on_G₀W₀'s_levels": "The same sum, on ωB97X-D3(BJ)'s orbitals in that basis, with their binding energies from PySCF's G₀W₀ (density-fitted, by analytic continuation), and with no level moved. Each estimates a band of the photoelectron spectrum, without spin–orbit coupling, though beyond about 20 eV a real band often breaks up into satellites. Levels that DFT puts deeper than 40 eV only keep DFT's energies, and are marked so. A level's make-up is Löwdin's, in the free atoms' orbitals.", "dipole_and_polarisability": "ωB97M-V without its VV10 term, in PySCF, with all electrons in x2c-TZVPPall and diffuse functions. The polarisability is the electronic part alone, from the dipole in small static fields."}, "checks_against_measurements": ["On 13 measured peak cross sections of main-group molecules (etchants, CO2 and halides of Si, Ga, Ge and Sn), BEB on Hartree–Fock's levels is off by a mean of 1.54 Å² (20.6%), and it misses the limits that were set beforehand (20% in values, 50% in their differences, and 85% of those with the right sign). Its mean signed error is -9.8%, and its largest is 3.71 Å². Its differences between related molecules are 38% off, and 10 of the 11 that are clearly not zero have the right sign. On those 13, BEB on G₀W₀'s levels is off by 22.7%, and misses the limits too. On 7 more (alcohols, oxides of nitrogen and C2H2), which are too few to judge, the two are off by 12.5% and 20.6%, or 16.1% and 19.5% with a rough value for SiMe4.", "The rates, and the cross sections away from the peak, aren't checked.", "On 240 measured photoelectron bands up to 20 eV, of 50 small closed-shell molecules with no metal (matched in order), G₀W₀ is off by a mean of 0.24 eV (1.6%) and at most 1.0 eV, which passes the limit of 3% that was set beforehand. On 58 measured first bands of closed shells, many with heavy atoms, G₀W₀ is off by a mean of 0.15 eV (1.3%) and at most 0.5 eV, which passes the limit of 3% that was set beforehand. Radicals' aren't checked.", "On 16 measured polarisabilities (of hydrides, halides, three metallocenes and OsO4), ωB97M-V is off by a mean of 0.31 Å³ (3.6%), which passes the limit of 6% that was set beforehand, as do its trends. It had no case like this one, so this counts as unchecked."], "vertical_ionisation_energy_eV": {"ωB97M-V": 7.38, "PBE0-D3(BJ)": 7.29, "r²SCAN-D4": 7.27, "B2GP-PLYP-D3(BJ)": 7.37, "CCSD(T)": 7.44}, "Hartree–Fock_orbitals_[binding_eV,kinetic_eV,electrons]": [[7.4, 10.3, 2, "moved to the ionisation energy"], [10.0, 15.3, 2], [10.4, 27.5, 2], [11.7, 29.8, 2], [12.7, 38.0, 2], [15.1, 38.1, 2], [15.3, 23.7, 2], [16.0, 29.1, 2], [17.2, 33.0, 2], [17.5, 29.3, 2], [18.6, 34.9, 2], [19.1, 42.3, 2], [20.7, 26.8, 2], [24.3, 42.3, 4], [29.1, 44.0, 2], [30.6, 44.3, 2], [35.6, 49.4, 2], [307.3, 435.9, 10], [425.1, 601.9, 2]], "BEB_cross_section_Å²": {"8 eV": 0.308, "10 eV": 1.29, "12 eV": 2.71, "15 eV": 4.91, "20 eV": 8.37, "30 eV": 13.2, "50 eV": 16.7, "70 eV": 17.1, "100 eV": 16.2, "200 eV": 12.5, "500 eV": 7.18, "1000 eV": 4.32}, "its_peak": {"eV": 65, "Å²": 17.2}, "BEB_rate_coefficient_for_Maxwellian_electrons_m³_per_s": {"kT = 2 eV": {"value": 1.5e-15, "with_the_methods'_highest_and_lowest_ionisation_energies": [1.5e-15, 1.6e-15]}, "kT = 3 eV": {"value": 7.9e-15, "with_the_methods'_highest_and_lowest_ionisation_energies": [7.8e-15, 8.3e-15]}, "kT = 5 eV": {"value": 3.6e-14, "with_the_methods'_highest_and_lowest_ionisation_energies": [3.6e-14, 3.7e-14]}, "kT = 10 eV": {"value": 1.5e-13, "with_the_methods'_highest_and_lowest_ionisation_energies": [1.5e-13, 1.5e-13]}}, "on_G₀W₀'s_levels": {"G₀W₀_levels_[binding_eV,kinetic_eV,electrons,make-up]": [[7.4, 11.0, 2, "58% Sn 5p, 24% Sn 5s"], [9.6, 13.6, 2, "62% H 1s, 32% Sn 5p"], [10.5, 30.8, 2, "97% C 2p"], [11.4, 40.7, 2, "42% N 2p, 21% H 1s"], [11.5, 32.9, 2, "68% C 2p, 27% N 2p"], [13.9, 39.1, 2, "61% C 2p, 29% H 1s"], [14.1, 26.0, 2, "40% C 2p, 32% H 1s"], [14.7, 30.4, 2, "62% C 2p, 33% N 2p"], [15.7, 25.7, 2, "28% C 2p, 24% Sn 5s"], [15.8, 33.7, 2, "71% C 2p, 25% H 1s"], [17.0, 35.8, 2, "41% C 2p, 38% H 1s"], [17.1, 42.7, 2, "75% C 2p"], [18.7, 26.7, 2, "50% C 2p, 24% H 1s"], [21.5, 43.0, 4, "42% C 2p, 29% C 2s"], [25.1, 45.0, 2, "59% C 2s"], [26.1, 45.4, 2, "55% C 2s, 26% C 2p"], [30.1, 50.0, 2, "38% N 2s, 33% C 2s"], [281.2, 435.4, 10, "99% C 1s", "DFT's"], [393.9, 601.3, 2, "100% N 1s", "DFT's"]], "BEB_cross_section_Å²": {"8 eV": 0.274, "10 eV": 1.31, "12 eV": 2.82, "15 eV": 5.26, "20 eV": 9.32, "30 eV": 14.7, "50 eV": 18.5, "70 eV": 18.8, "100 eV": 17.8, "200 eV": 13.6, "500 eV": 7.8, "1000 eV": 4.69}, "its_peak": {"eV": 64, "Å²": 18.9}, "BEB_rate_coefficient_for_Maxwellian_electrons_m³_per_s": {"kT = 2 eV": 1.6e-15, "kT = 3 eV": 8.4e-15, "kT = 5 eV": 3.9e-14, "kT = 10 eV": 1.6e-13}, "agreement": "Its first level, at 7.42 eV, is 1% above ωB97M-V's vertical ionisation energy. Its peak is 10% above that on Hartree–Fock's levels, and its rate at kT = 3 eV is 5% above theirs."}, "in_ωB97M-V": {"dipole_moment_D": 6.37, "mean_polarisability_Å³": 17.5}, "atoms_in_ωB97X-D3(BJ)_Å": "Sn 0.000 0.000 0.000; H -1.464 0.036 -0.997; H -0.226 1.685 0.497; C -2.554 0.123 1.982; C -3.415 -0.182 3.030; C -3.076 -1.224 3.894; C -1.889 -1.923 3.678; C -1.086 -1.551 2.603; N -1.417 -0.552 1.781; H -2.762 0.926 1.271; H -4.335 0.391 3.163; H -3.731 -1.489 4.729; H -1.584 -2.745 4.328; H -0.144 -2.061 2.382", "run_times": ["ωB97X-D3(BJ) relaxations of a neutral species, with its vibrations, and its single points in four functionals and with spin–orbit coupling, and its ions at that structure, its Hartree–Fock orbitals and its dipole in small fields, in PySCF (14 atoms): 529 s on 8 vCPUs (AMD EPYC).", "ωB97X-D3(BJ) single points of a neutral and its cation, with the neutral's Hartree–Fock orbitals and G0W0 levels, in PySCF (14 atoms): 138 s on 8 vCPUs (AMD EPYC)."]}